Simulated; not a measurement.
{"formula": "Dy2O3", "space_group": "P-3m1", "property": "point defect", "of": {"defect": "interstitial H"}, "method": {"name": "r²SCAN supercell at one k-point, searched from several starting structures in PBEsol, corrected for its size, and set against HSE06's band edges", "program": "VASP 6.6.1, with our DFT code for the band edges and the permittivity, and pydefect 0.10.1 for the correction", "known_error": "Hydrogen's levels were 0.07 eV from measured ones on average in eight semiconductors, though in wide gaps it came out deep where a shallow state is also seen; formation energies were 0.5 eV off for Schottky and Frenkel pairs, nearly all in halides, and a like calculation of neutral oxygen vacancies was 0.8 eV off."}, "notes": ["Charges from +1 to −1 were calculated, in a supercell of 70 atoms whose images lie 9.7 Å apart. There, at one mean-value k-point, away from Γ, VASP relaxed twelve defect structures with PBEsol, and then, with r²SCAN, the best at each charge that the defect held. A relaxation stops, often at its first step in the second functional, once it is predicted to gain under 4 meV more in the first or 8 meV in the second, and that gain is counted. One that runs out of steps may have up to 50 meV left. The size correction (after Kumagai and Oba) uses a static permittivity of 18.4 to 18.8 by axis.", "Aligned by the mean electrostatic potential, HSE06's valence-band top lies 0.71 eV below r²SCAN's, and its conduction-band bottom 0.32 eV above r²SCAN's, whose gap is 4.72 eV with the supercell's settings. The 4f electrons of Dy are held in the core, so any band edge, level or trapping that they would bring is left out. Unless it is said below, a deep level stays put while those edges move, so its depth changes by that edge's shift.", "Only its likeliest places were calculated, so a lower one may have been missed. Only the nearest neighbours are listed, so longer bonds may be left out. HSE06 often makes so wide a gap too narrow, by a few tenths of an eV or, in the widest, by over 2 eV, so levels may lie further from one edge or both than is given, and one just inside the true gap may be missed. The edges' error also passes into the formation energies of charged states, and of those with a shallow or localised carrier.", "The remaining notes are on the crystal's structure and ground state.", "Dy is calculated as trivalent, with its 4f electrons held in the core, so their moment and levels are left out. Its PAW file is pslibrary's, regenerated with an added f projector that was set by agreement with VASP.", "The gap in r²SCAN is usually too narrow, but the 4f levels that are left out, above all Pr's and Tb's, can really lie inside a wide gap, and make the real one narrower still."], "caution": "The crystal's structure or ground state is in some doubt; see the notes after the results.", "values": {"host_band_gap_eV": 5.75, "stable_charges": [1, -1], "transition_levels": [{"charges": "+1/-1", "above_valence_band_eV": 3.35, "below_conduction_band_eV": 2.4}], "formation_energy_with_fermi_level_at_valence_band_top_eV": {"+1": -1.31, "-1": 5.39}, "formation_energy_with_fermi_level_in_mid_gap_eV": 1.57, "growth_for_these_energies": {"favours_the_defect": "most", "chemical_potentials_from_elements_at_0_K_eV": {"H": -0.71}, "in_equilibrium_with": ["H₂ gas at 1000 K and 1 bar"]}}, "structure": {"cell": {"a": 3.656, "c": 5.808}, "sites": [["Dy", "2d", "1/3", "2/3", 0.2491], ["O", "1a", 0, 0, 0], ["O", "2d", "1/3", "2/3", 0.6459]], "relaxed_in": "r²SCAN", "starting_structure": "a calculated one from the Open Quantum Materials Database"}, "ground_state": {"method": "r²SCAN", "program": "our DFT code", "energy_above_hull_meV_per_atom": 44, "magnetic_order_without_4f_moments": "none"}, "notes_on_the_results": {"notes": ["The level (+1/−1) takes more than one electron at once (negative U), and there the charge 0 lies 1.10 eV higher.", "At a charge of +1, it has 1 O at 0.99 Å. At a charge of −1, it has 8 O at 2.38 to 2.89 Å and 6 Dy at 2.43 to 2.48 Å.", "With the Fermi level at the valence-band top, the formation energy is 3.15 eV at a charge of 0. By these runs that charge is never stable.", "H₂ is taken as no richer than at 1000 K and 1 bar, and all else is at 0 K. Steam and hydrogen's other gaseous compounds are counted only as solids at 0 K, so in a crystal that hydrogen reduces easily the true formation energy is higher. With the Fermi level less than 1.31 eV above the valence-band top, or less than 0.35 eV below the conduction-band bottom, its energy is below zero, so it would form until it had pushed the Fermi level back.", "The remaining notes are on the crystal's structure and ground state.", "The crystal lies 44 meV per atom above another structure of this formula, one from the Materials Project in space group Ia-3."]}, "run_times": {"this_property": ["Our DFT code, r²SCAN single point (5 atoms, 196 k-points): 5 s on 4 vCPUs (AMD EPYC).", "Our DFT code, HSE06 single point with band energies (5 atoms, 100 k-points, bands at 3 k-points): 19 s on 16 vCPUs (AMD EPYC).", "Our DFT code, r²SCAN single point with band energies (5 atoms, 320 k-points, bands at 4 k-points): 5 s on 4 vCPUs (AMD EPYC).", "Our DFT code, r²SCAN DFPT Γ-point phonons, permittivity and Born charges with their ground state (5 atoms, 196 k-points, 256-point k-mesh for the field's response in a reduced basis, 864-point k-mesh for the sum of the electric susceptibility): 90 s on 4 vCPUs (AMD EPYC).", "pydefect, finite-size charge corrections, 12 runs: 2 to 3 s each on 4 vCPUs (AMD EPYC), summing to 32 s.", "Its runs, timed or not, include those on the perfect crystal, and any on an element, but not those behind its hull of competing phases."]}}